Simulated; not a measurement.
{"formula": "V2MnCoIr2Ga2", "space_group": "P-4m2", "property": "magnetic ground state among collinear orders", "method": {"name": "r²SCAN", "program": "dft", "known_error": "On metals of V to Ni other than oxides and halides in our tests, it told rightly whether a magnet has a net moment or is an antiferromagnet in 82 of 96, made strong magnets' net moments 14% too large on average, and gave moments to 13 of 22 that have no magnetic order. Its competing phases and elements may have used any of our builds. Put on one zero, their energies agreed within 0.13 meV per atom in nine of ten, but about one magnetic run in fifty ended in another state."}, "notes": ["The moments are spins alone, and a site's is that within a sphere whose radius is about 0.4 of its atom's shortest bond.", "A label such as Ir1 counts that element's sites, in the structure's order.", "The values with spin–orbit coupling rest on a further run, with no atom moved and the spins started along c. All the others leave it out.", "The polarisation is averaged over about 0.1 eV.", "Moments that are too large can reverse the polarisation's sign, as they do in iron.", "r²SCAN puts the magnetic metals Cr, Fe and Co too low in energy beside many of their compounds, so one that has been made can seem unstable, most of all where that element is among its competing phases.", "In our tests r²SCAN made most magnetic metals' net moments too large, a few by over half. A weak moment can be several times too large, and even a large one may not be real."], "caution": "Some of these results are doubtful; see the notes after them.", "structure": {"cell": {"a": 4.208, "c": 6.021}, "sites": [["V", "2g", 0, 0.5, 0.2472], ["Mn", "1a", 0, 0, 0], ["Co", "1c", 0.5, 0.5, 0.5], ["Ir", "1b", 0.5, 0.5, 0], ["Ir", "1d", 0, 0, 0.5], ["Ga", "2g", 0, 0.5, 0.7403]], "relaxed_in": "r²SCAN", "starting_structure": "a calculated one from the Open Quantum Materials Database"}, "values": {"magnetic_order": "ferrimagnetic", "kind_of_order_is_decided_in_this_method": true, "net_moment_μB_per_formula_unit": 0.1, "magnetisation_T": 0.011, "site_moments_μB": {"V": 0.9, "Mn": -3.19, "Co": 1.63, "Ir1": -0.19}, "spin_polarisation_at_fermi_level_percent": 40, "with_spin_orbit": {"sizes_of_spin_moments_μB": {"V": 0.88, "Mn": 3.21, "Co": 1.63, "Ir": {"from": 0.01, "to": 0.19}}}, "without_it_on_the_same_k_points": {"sizes_of_spin_moments_μB": {"V": 0.89, "Mn": 3.21, "Co": 1.63, "Ir": {"from": 0.01, "to": 0.19}}}, "list_of_orders": [{"order": "the ground state's order (spins opposed in none of the Mn–Mn pairs at 4.23 Å, none of the Co–Co pairs at 4.23 Å and all of the Co–Mn pairs at 4.24 Å)", "energy_meV_per_magnetic_atom": -100}, {"order": "spins opposed in all of the Mn–Mn pairs at 4.23 Å, all of the Co–Co pairs at 4.23 Å and half of the Co–Mn pairs at 4.24 Å", "energy_meV_per_magnetic_atom": -69}, {"order": "spins opposed in all of the Mn–Mn pairs at 4.23 Å, none of the Co–Co pairs at 4.23 Å and half of the Co–Mn pairs at 4.24 Å", "energy_meV_per_magnetic_atom": -61}, {"order": "parallel spins", "energy_meV_per_magnetic_atom": 0}]}, "ground_state": {"method": "r²SCAN", "program": "dft", "energy_above_hull_meV_per_atom": 24}, "notes_on_the_results": {"notes": ["By their coarse meshes of k-points, the list's energies can be several meV off.", "Spins are opposed in all of the Mn–V pairs at 2.58 Å and in none of the Co–V pairs at 2.60 Å.", "This is the lowest state found from eight collinear starts. The list's distances and energies, per V or Mn or Co atom, are from rougher runs with fewer k-points, on the structure relaxed from parallel spins. With the two compared states relaxed and with the full k-points, this state lies 107 meV per V or Mn or Co atom below parallel spins. The list leaves out further states, from −59 up."]}}